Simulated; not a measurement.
{"formula": "Zn2Mo3O8", "space_group": "P6_3mc", "property": "relaxed structure and ground state", "method": {"name": "vdW-DF2", "program": "VASP 6.6.1", "in_general": "The crystal is relaxed with density functional theory in VASP, a plane-wave PAW code, using vdW-DF2, a nonlocal van der Waals functional, with spin. DFT starts from a learned potential's guess (PET-MAD or PET-OMat) where that lies near the starting structure, and from the starting structure too where the guess goes far. A few collinear magnetic orders are tried wherever a moment survives, and the relaxation keeps the starting symmetry unless such an order lowers it. All this is at 0 K, for perfectly ordered crystals, without zero-point energy, spin–orbit coupling or a Hubbard U. VASP gives the energies, forces and stresses, and our own optimiser moves the atoms and the cell, with the stress corrected for the finite cutoff."}, "values": {"volume_Å3_per_atom": 11.93, "density_g_per_cm3": 5.85, "formation_energy_eV_per_atom": -2.059, "band_gap_eV": 1.58, "least_direct_gap_eV": 1.58, "magnetic_order": "none"}, "structure": {"cell": {"a": 5.933, "c": 10.172}, "sites": [["Zn", "2b", "1/3", "2/3", 0], ["Zn", "2b", "1/3", "2/3", 0.4295], ["Mo", "6c", 0.1457, 0.8543, 0.6979], ["O", "2a", 0, 0, 0.0568], ["O", "2b", "1/3", "2/3", 0.8034], ["O", "6c", 0.1655, 0.8345, 0.314], ["O", "6c", 0.4878, 0.5122, 0.5842]], "relaxed_in": "vdW-DF2", "starting_structure": "a measured one from the Crystallography Open Database", "before_relaxation": {"space_group": "P6_3mc", "cell": {"a": 5.784, "c": 9.9}, "sites": [["Zn", "2b", "1/3", "2/3", 0], ["Zn", "2b", "1/3", "2/3", 0.4353], ["Mo", "6c", 0.146, 0.854, 0.6986], ["O", "2a", 0, 0, 0.0567], ["O", "2b", "1/3", "2/3", 0.8034], ["O", "6c", 0.1672, 0.8328, 0.3152], ["O", "6c", 0.4884, 0.5116, 0.5823]]}}, "measured": ["Measured at an unlisted temperature: a = 5.784 Å and c = 9.900 Å (Abe et al., Journal of Solid State Chemistry, 2009; COD 1563740). The relaxed volume is 8.1% larger. In the measured cell, the relaxed fractional coordinates put every atom within 0.06 Å of its measured place."], "notes_on_the_results": {"notes": ["Relaxed Zn₂Mo₃O₈: space group P6_3mc, 26 atoms in the primitive cell, 11.93 Å³ per atom, 5.85 g/cm³", "Neighbours: Zn1 has 4 O (1 at 2.00 and 3 at 2.03 Å) [ZnO₄ tetrahedron, angles 103 to 115°]. Zn2 has 6 O (3 at 2.09 and 3 at 2.24 Å) [ZnO₆ octahedron, angles 76 to 96°]. Mo has 6 O at 2.00 to 2.21 Å and 2 Mo at 2.59 Å [MoO₆ octahedron, uneven bonds, angles 78 to 100°]. O1 has 3 Mo at 2.07 Å. O2 has 1 Zn at 2.00 Å and 3 Mo at 2.21 Å. O3 has 2 Mo at 2.00 Å and 1 Zn at 2.09 Å. O4 has 2 Zn at 2.03 and 2.24 Å and 2 Mo at 2.13 Å. The shortest Zn–Mo distance is 3.34 Å and Zn–Zn 3.50 Å.", "Formation energy: −2.059 eV per atom, from hcp Zn (space group P6_3/mmc), bcc Mo (space group Im-3m) and O₂ molecules.", "Magnetism: no moments survive from a start with parallel spins.", "Band gap (vdW-DF2): 1.58 eV, direct, at a point near k = (0.43, 0, 0). The valence bands are as high at a point near k = (0.33, 0.19, 0), to within 0.01 eV. Here k is in the reciprocal axes of the conventional cell."]}, "run_times": {"this_calculation": ["The learned potential PET-MAD, first guess at the structure, which DFT may not use (26 atoms): 13 s on 4 vCPUs (AMD EPYC).", "VASP, vdW-DF2 single point, 2 runs (26 atoms): 98 s (18 k-points, spin-polarised, light settings) and 1.7 min (75 k-points) on 32 vCPUs.", "The learned potential PET-OMat, finite-difference Hessian to precondition DFT's relaxation (26 atoms): 13 s on 4 vCPUs (AMD EPYC).", "VASP, vdW-DF2 relaxation (26 atoms, 18 k-points, 5 steps): 4.4 min on 32 vCPUs (AMD EPYC).", "VASP, vdW-DF2 single point with band energies (26 atoms, 48 k-points, bands at 65 k-points): 4.7 min on 32 vCPUs (AMD EPYC).", "Together these used 6.6 vCPU-hours."]}}